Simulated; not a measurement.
{"formula": "Rb3Sr2PaS6", "space_group": "C2/m", "property": "spin–orbit splittings at the band edges", "method": {"name": "r²SCAN with spin–orbit coupling", "program": "our DFT code", "known_error": "In our tests on 11 semiconductors with no atom heavier than tellurium, r²SCAN's split-off energies were typically 5% under the measured ones (in Carrier and Wei, arXiv:cond-mat/0403409), while its gaps are usually too narrow, and its spin splittings have had only one test against measurement (Sakano et al., arXiv:1205.3005)."}, "notes": ["The bands, and so the gap, were made self-consistent with spin–orbit coupling, with no atom moved.", "The crystal has an inversion, which with time reversal keeps every level twofold, so no band's spins are split.", "Coordinates of k are in the reciprocal axes of the conventional cell.", "The remaining notes are on the crystal's structure and ground state.", "Few compounds of Pa have been made, so a missing competing phase is likelier than usual.", "The gap in r²SCAN+rVV10 is typically 20 to 30% too narrow, by our tests.", "With spin–orbit coupling a gap in r²SCAN+rVV10 is usually too narrow, so it needn't be nearer the real one than the gap without."], "values": {"r²SCAN_gap_without_the_coupling_eV": 2.38, "r²SCAN_gap_with_the_coupling_eV": 2.26, "valence_top_at": "zone-boundary point k = (0, 1, 0.5)", "conduction_bottom_at": "zone-boundary point k = (0, 0, 0.5)", "valence_spin_splitting_meV": 0, "valence_spin_splitting_coefficient_α_eV_Å": 0, "conduction_spin_splitting_meV": 0, "conduction_spin_splitting_coefficient_α_eV_Å": 0}, "structure": {"cell": {"a": 7.363, "b": 12.728, "c": 7.955, "beta": 107.95}, "sites": [["Rb", "2a", 0, 0, 0], ["Rb", "4g", 0, 0.3261, 0], ["Sr", "4h", 0, 0.166, 0.5], ["Pa", "2d", 0, 0.5, 0.5], ["S", "4i", 0.2674, 0, 0.7009], ["S", "8j", 0.2169, 0.3493, 0.6988]], "relaxed_in": "r²SCAN+rVV10", "starting_structure": "a calculated one from the Alexandria database"}, "ground_state": {"method": "r²SCAN+rVV10", "program": "our DFT code", "energy_above_hull_meV_per_atom": 0, "magnetic_order": "none"}, "repeats": [{"of": "a study of the band edges with spin–orbit coupling", "report": ["VASP calculated the crystal again in r²SCAN with spin–orbit coupling, self-consistently and with no atom moved. VASP's levels were taken at the k-points of our DFT code's edges. The bands without the coupling are our DFT code's.", "Band gap with the coupling: 2.20 eV, indirect, from the zone-boundary point k = (0, 1, 0.5) to the zone-boundary point k = (0, 0, 0.5). At the valence edge's k-point the direct gap is only 1.0 meV wider. Here k is in the reciprocal axes of the conventional cell.", "Without the coupling, neither edge is a threefold level that lies clear of the other bands, so no split-off energy is given.", "The crystal has an inversion, which with time reversal keeps every level twofold, so no band's spins are split."]}], "notes_on_the_results": {"notes": ["Without the coupling, neither edge is a threefold level that lies clear of the other bands, so no split-off energy is given."]}, "run_times": {"this_property": ["Our DFT code, r²SCAN single point, 2 runs (12 atoms): 10 s (3×3×3 k-mesh) and 23 s (5×5×5 k-mesh) on 4 vCPUs (AMD EPYC).", "Our DFT code, r²SCAN single point with band energies (12 atoms, 3×3×3 k-mesh, bands at 70 k-points): 8 s on 16 vCPUs (AMD EPYC).", "Our DFT code, r²SCAN single point with band energies (12 atoms, 3×3×3 k-mesh, bands at 36 k-points): 15 s on 4 vCPUs (AMD EPYC).", "Our DFT code, r²SCAN+SOC single point with band energies (12 atoms, 3×3×3 k-mesh, with a search for the band edges over many further k-points): 11 s on 16 vCPUs (AMD EPYC).", "Together these used 8.3 vCPU-minutes."]}}